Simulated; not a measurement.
{"material": "amorphous SiO₂/largely crystalline HfO₂ with an oxide layer of 75% Ti and 25% Hg", "family": "dipole layers between amorphous silica and largely crystalline hafnia", "design": {"dopant": "Ti", "codopant": "Hg", "share": 25}, "added_cations_1e14_per_cm2": {"Hg": 1.81, "Ti": 5.44}, "method": "Learned potentials made this structure. NEP89 quenched the two films, and PET-MAD relaxed them, and then, with every mass set to 25 u, melted the middle of the stack at 5000 K, held it at 3200 K for 4.5 ps, cooled it to 1400 K in 9 ps and then to 100 K, and relaxed it. r²SCAN at 500 eV (PAW, Γ point, dipole correction) then relaxed it for up to 12 steps, towards 0.12 eV/Å. Atoms tagged 0 stayed where the potentials put them, and those tagged 2 moved as one body. The undoped stacks' and crystalline oxides' values were calculated beforehand in the DFT code, with the same PAW files. A threshold shift is the vacuum step of a blank, which is the same stack with a layer of HfO₂, less this stack's.", "check_against_measurements": "This method missed its check: for six elements, differences between mean shifts were 0.32 V off, where 0.25 was allowed and predicting no change gives 0.44. That supports a large change's direction, and not its size. The other quantities are unchecked. No measured shift was compared for Hg. Measured with Ti alone, in other stacks: about +0.25 V for 1 nm of its oxide (Maeng et al., Applied Physics Letters 96, 082905, 2010).", "limits": "There is no silicon channel, gate metal or fixed charge, and the layer was put at the interface by hand. The potentials have no explicit long-range electrostatics. PET-MAD's energies favour large dipoles more than r²SCAN's do, so it probably exaggerates differences between layers. The slab's free faces can set its gap. The melt's height is fixed by an assumed volume for each oxide, which the added thickness mostly repeats.", "note": "This is one small glass. Its step scatters from glass to glass by 0.6 to 1.2 V, depending on the layer, so only the mean of many is a prediction. A state's shares are as the DFT code divides it among the atoms, and another division would give other shares.", "zero_of_the_shifts": "The blank only adds HfO₂ to HfO₂, which should shift nothing, yet its vacuum step lies 0.26 ± 0.05 V from that of the stack with no layer, for an unknown cause. So the zero of these shifts is unsure by about that much, and those from the blank were mostly more negative than the measured ones.", "threshold_shift_of_all_cells_V": {"mean": -0.39, "standard_error": 0.068, "cells": 112, "mean_from_the_stack_with_no_layer": -0.12}, "r2SCAN": {"vacuum_step_hafnia_less_silica_eV": -1.355, "slab_gap_eV": 3.526, "highest_filled_state_shares": {"O": 0.95, "Si": 0.0, "Hf": 0.04, "Ti": 0.0, "Hg": 0.0}, "lowest_empty_state_shares": {"O": 0.2, "Si": 0.0, "Hf": 0.03, "Ti": 0.77, "Hg": 0.0}, "threshold_shift_V": -0.499, "largest_force_left_eV_per_angstrom": 0.08, "dopants": {"Hg": {"effective_coordination_number": 2.26, "oxygen_bond_angstrom": 2.062, "share_of_its_oxygens_on_Si": 0.4, "share_of_its_oxygens_on_Hf": 0.6}, "Ti": {"effective_coordination_number": 4.27, "oxygen_bond_angstrom": 1.867, "share_of_its_oxygens_on_Si": 0.36, "share_of_its_oxygens_on_Hf": 0.56}}, "Si_O_Si_bridges": 42, "oxygens_on_one_Si": 12, "O_O_bonds": 0}, "structure_from_the_learned_potentials": {"cell_angstrom": [10.5, 10.5, 29.0], "elements": "O O O O O O O O O O Si O O Si O Si O Si Si Si O O Si O Si Si O O O O O O O O O Si Si Si Si O O O O Si Si Si Si O O O O O O Si O Si Si Si O Si Si O O O Si O O O O O O O Hf O O Hf O O O Hf Hf O Hf O Hf Hf Hf Hf O Hf O O Hf O O O Hf Hf Hf O O O O O O O O O O O O Hf Hf O Hf Hf O O O Hf O O Hf O O O O O Hf O O O O O O Hf O O Hf O O O O Hf O O O O O Ti O O Hg Ti O Ti O Ti O O O O Ti O Ti Hg", "tags": "0000001010011001100101110011100000010111111100110101001010111010101111111112112222111122112121221122222111122212112212111111212121221221221122221111111111111111111111", "positions_angstrom": [[5.554, 1.892, 6.255], [6.562, 4.452, 5.747], [10.26, 9.547, 7.692], [0.335, 1.472, 8.811], [4.855, 10.169, 7.619], [3.696, 0.195, 5.279], [9.586, 2.07, 11.199], [0.95, 10.071, 5.365], [2.894, 9.61, 13.339], [6.982, 8.707, 7.72], [5.445, 3.518, 6.549], [10.052, 7.052, 18.37], [6.231, 4.61, 17.581], [2.313, 3.588, 6.183], [0.058, 5.784, 7.958], [3.43, 7.474, 9.676], [5.127, 7.852, 12.475], [0.138, 5.9, 6.343], [1.889, 1.726, 8.415], [3.54, 8.368, 12.479], [4.656, 7.613, 8.524], [1.952, 7.326, 8.991], [1.642, 5.917, 13.368], [8.074, 3.667, 9.484], [2.177, 0.62, 5.739], [10.296, 10.442, 9.021], [7.095, 3.244, 11.829], [1.804, 1.87, 11.665], [6.81, 2.105, 18.15], [8.821, 9.131, 5.662], [3.919, 3.954, 6.091], [5.776, 3.847, 8.139], [0.394, 7.495, 5.993], [2.238, 0.575, 7.347], [6.264, 9.827, 5.479], [6.182, 1.911, 12.07], [7.304, 8.705, 6.107], [3.261, 2.06, 10.957], [0.738, 6.26, 9.318], [2.179, 4.761, 12.383], [8.661, 10.475, 9.289], [6.416, 5.584, 10.261], [3.319, 8.615, 10.838], [2.73, 4.869, 10.877], [7.601, 5.665, 6.189], [6.919, 4.729, 8.943], [7.56, 10.106, 10.412], [6.14, 5.48, 13.507], [7.612, 5.646, 7.811], [3.708, 6.117, 10.541], [9.173, 5.46, 5.742], [0.152, 0.443, 12.975], [2.057, 3.175, 7.73], [10.387, 9.056, 6.15], [0.475, 10.262, 10.499], [5.102, 0.3, 6.135], [8.531, 3.322, 11.011], [5.566, 8.991, 8.485], [1.434, 4.94, 9.931], [0.362, 1.083, 11.515], [6.782, 8.956, 16.3], [7.103, 7.134, 5.652], [4.592, 1.656, 11.767], [1.957, 2.213, 5.316], [9.522, 6.168, 11.787], [1.336, 4.87, 5.833], [6.159, 9.379, 9.931], [8.339, 9.291, 11.565], [3.609, 3.589, 10.593], [10.16, 6.802, 10.41], [3.011, 1.372, 9.523], [6.954, 0.937, 11.066], [4.9, 2.899, 18.101], [10.397, 1.543, 17.966], [8.297, 9.606, 19.507], [1.362, 7.203, 22.189], [3.297, 6.872, 18.036], [8.355, 6.83, 20.114], [8.362, 5.838, 23.665], [10.113, 4.538, 23.294], [4.865, 1.954, 22.192], [4.865, 5.835, 23.661], [9.983, 5.439, 19.576], [8.421, 1.538, 20.121], [1.305, 2.959, 18.4], [6.314, 5.555, 15.52], [6.611, 9.787, 23.291], [6.615, 4.542, 23.292], [1.307, 4.406, 19.842], [6.703, 0.563, 19.538], [6.611, 8.314, 21.899], [2.724, 4.388, 17.668], [1.362, 1.952, 22.193], [1.498, 6.975, 20.002], [1.361, 8.643, 23.714], [8.36, 0.585, 23.668], [4.823, 8.32, 18.521], [10.141, 0.347, 19.594], [10.11, 9.789, 23.292], [3.113, 3.064, 21.908], [10.113, 3.064, 21.906], [8.359, 8.644, 23.711], [4.866, 3.394, 23.718], [7.153, 3.493, 15.494], [3.121, 9.42, 18.072], [4.788, 6.929, 20.081], [4.76, 4.402, 19.608], [4.859, 0.585, 23.664], [10.113, 8.314, 21.902], [3.112, 8.315, 21.902], [8.076, 6.791, 12.182], [8.362, 7.202, 22.187], [3.068, 5.547, 19.611], [5.063, 2.045, 16.229], [4.862, 7.203, 22.187], [3.114, 4.538, 23.294], [1.308, 1.735, 20.077], [1.363, 5.834, 23.662], [6.086, 9.718, 17.597], [6.518, 5.603, 19.531], [8.555, 1.427, 16.165], [1.667, 5.323, 14.868], [1.427, 8.239, 18.36], [4.302, 5.581, 15.712], [8.363, 3.395, 23.718], [6.68, 7.28, 18.395], [10.11, 5.786, 21.706], [8.298, 8.618, 16.746], [8.363, 1.952, 22.194], [4.94, 1.716, 19.92], [1.362, 3.392, 23.721], [3.105, 0.536, 21.707], [8.194, 4.434, 19.297], [3.112, 5.787, 21.708], [10.108, 0.536, 21.709], [3.117, 0.351, 19.589], [4.862, 8.643, 23.715], [6.61, 0.537, 21.708], [8.202, 3.605, 17.311], [4.926, 9.721, 19.897], [1.359, 0.584, 23.666], [6.614, 5.786, 21.704], [6.615, 3.065, 21.905], [3.111, 9.79, 23.292], [2.631, 7.154, 13.1], [6.789, 10.101, 15.151], [10.376, 9.4, 15.069], [10.192, 4.175, 17.812], [9.35, 4.575, 11.621], [6.611, 1.718, 15.422], [1.097, 0.953, 15.574], [3.063, 1.861, 18.197], [7.653, 9.611, 13.382], [1.238, 10.221, 14.218], [6.333, 1.585, 13.632], [10.051, 0.315, 16.381], [0.101, 6.387, 13.01], [8.464, 8.07, 18.534], [8.282, 5.554, 16.278], [1.446, 7.319, 16.461], [10.364, 9.566, 17.877], [1.376, 9.72, 19.88], [6.287, 6.398, 11.998], [6.056, 7.604, 15.815], [2.709, 5.775, 16.374], [10.033, 6.587, 15.871]]}, "structure_after_r2SCAN": {"cell_angstrom": [10.5, 10.5, 29.0], "elements": "O O O O O O O O O O Si O O Si O Si O Si Si Si O O Si O Si Si O O O O O O O O O Si Si Si Si O O O O Si Si Si Si O O O O O O Si O Si Si Si O Si Si O O O Si O O O O O O O Hf O O Hf O O O Hf Hf O Hf O Hf Hf Hf Hf O Hf O O Hf O O O Hf Hf Hf O O O O O O O O O O O O Hf Hf O Hf Hf O O O Hf O O Hf O O O O O Hf O O O O O O Hf O O Hf O O O O Hf O O O O O Ti O O Hg Ti O Ti O Ti O O O O Ti O Ti Hg", "tags": "0000001010011001100101110011100000010111111100110101001010111010101111111112112222111122112121221122222111122212112212111111212121221221221122221111111111111111111111", "positions_angstrom": [[5.554, 1.892, 6.255], [6.562, 4.452, 5.747], [10.26, 9.547, 7.692], [0.335, 1.472, 8.811], [4.855, 10.169, 7.619], [3.696, 0.195, 5.279], [9.612, 2.015, 11.212], [0.95, 10.071, 5.365], [3.049, 9.521, 13.349], [6.982, 8.707, 7.72], [5.445, 3.518, 6.549], [10.244, 6.716, 18.356], [6.465, 4.139, 17.555], [2.313, 3.588, 6.183], [0.058, 5.784, 7.958], [3.456, 7.434, 9.673], [5.232, 7.737, 12.511], [0.138, 5.9, 6.343], [1.889, 1.726, 8.415], [3.654, 8.25, 12.5], [4.656, 7.613, 8.524], [1.962, 7.306, 9.018], [1.795, 5.766, 13.346], [8.048, 3.64, 9.516], [2.177, 0.62, 5.739], [10.296, 10.442, 9.021], [7.143, 3.133, 11.906], [1.851, 1.847, 11.64], [7.017, 1.617, 18.083], [8.821, 9.131, 5.662], [3.919, 3.954, 6.091], [5.776, 3.847, 8.139], [0.394, 7.495, 5.993], [2.238, 0.575, 7.347], [6.264, 9.827, 5.479], [6.228, 1.788, 12.075], [7.304, 8.705, 6.107], [3.312, 2.008, 10.925], [0.769, 6.215, 9.319], [2.309, 4.668, 12.297], [8.664, 10.478, 9.258], [6.471, 5.575, 10.284], [3.385, 8.527, 10.882], [2.804, 4.792, 10.778], [7.601, 5.665, 6.189], [6.919, 4.729, 8.943], [7.576, 10.052, 10.366], [6.264, 5.282, 13.478], [7.612, 5.646, 7.811], [3.758, 6.049, 10.463], [9.173, 5.46, 5.742], [0.263, 0.406, 12.983], [2.057, 3.175, 7.73], [10.387, 9.056, 6.15], [0.491, 10.239, 10.488], [5.102, 0.3, 6.135], [8.541, 3.258, 11.028], [5.566, 8.991, 8.485], [1.479, 4.875, 9.875], [0.408, 1.054, 11.514], [7.071, 8.581, 16.251], [7.103, 7.134, 5.652], [4.624, 1.621, 11.779], [1.957, 2.213, 5.316], [9.62, 6.07, 11.84], [1.336, 4.87, 5.833], [6.156, 9.346, 9.931], [8.376, 9.178, 11.451], [3.679, 3.513, 10.487], [10.22, 6.718, 10.457], [3.018, 1.314, 9.503], [6.991, 0.889, 11.006], [5.145, 2.438, 18.065], [10.458, 1.278, 18.007], [8.553, 9.133, 19.432], [1.58, 6.681, 22.137], [3.478, 6.469, 18.002], [8.542, 6.321, 20.06], [8.579, 5.316, 23.613], [10.33, 4.016, 23.242], [5.082, 1.432, 22.14], [5.082, 5.313, 23.609], [10.238, 5.021, 19.503], [8.62, 1.042, 20.079], [1.523, 2.538, 18.339], [6.528, 5.19, 15.475], [6.828, 9.265, 23.239], [6.832, 4.02, 23.24], [1.53, 3.912, 19.814], [6.92, 0.083, 19.48], [6.828, 7.792, 21.847], [2.901, 4.002, 17.61], [1.579, 1.43, 22.141], [1.675, 6.468, 19.931], [1.578, 8.121, 23.662], [8.578, 0.063, 23.616], [5.035, 7.864, 18.482], [10.367, -0.078, 19.54], [10.328, 9.267, 23.24], [3.331, 2.542, 21.856], [10.33, 2.542, 21.854], [8.577, 8.122, 23.659], [5.083, 2.872, 23.666], [7.3, 3.153, 15.4], [3.351, 9.002, 18.028], [5.003, 6.442, 20.018], [4.959, 3.922, 19.559], [5.076, 0.063, 23.612], [10.33, 7.792, 21.85], [3.33, 7.794, 21.85], [8.204, 6.72, 12.297], [8.579, 6.68, 22.135], [3.278, 5.089, 19.55], [5.227, 1.684, 16.165], [5.079, 6.681, 22.135], [3.331, 4.016, 23.242], [1.54, 1.242, 20.006], [1.58, 5.312, 23.61], [6.347, 9.26, 17.581], [6.739, 5.089, 19.472], [8.805, 1.249, 16.104], [1.9, 5.042, 14.786], [1.641, 7.837, 18.315], [4.538, 5.234, 15.748], [8.58, 2.873, 23.666], [6.862, 6.771, 18.316], [10.327, 5.264, 21.654], [8.569, 8.198, 16.73], [8.58, 1.43, 22.142], [5.16, 1.224, 19.872], [1.579, 2.87, 23.67], [3.322, 0.014, 21.655], [8.454, 3.958, 19.224], [3.33, 5.265, 21.656], [10.325, 0.014, 21.657], [3.328, -0.099, 19.539], [5.079, 8.121, 23.663], [6.827, 0.015, 21.656], [8.472, 3.173, 17.224], [5.146, 9.236, 19.86], [1.577, 0.062, 23.614], [6.831, 5.265, 21.652], [6.832, 2.543, 21.853], [3.328, 9.268, 23.24], [2.751, 7.042, 13.139], [7.112, 9.797, 15.171], [10.656, 9.278, 15.005], [10.463, 3.862, 17.719], [9.378, 4.496, 11.642], [6.774, 1.398, 15.363], [1.308, 0.859, 15.605], [3.281, 1.446, 18.166], [7.806, 9.39, 13.316], [1.436, 10.194, 14.166], [6.416, 1.256, 13.581], [10.302, 0.101, 16.355], [0.243, 6.226, 13.035], [8.595, 7.58, 18.508], [8.494, 5.135, 16.245], [1.624, 6.931, 16.427], [10.741, 9.328, 17.746], [1.585, 9.232, 19.863], [6.413, 6.307, 12.045], [6.353, 7.253, 15.707], [2.907, 5.399, 16.335], [10.239, 6.159, 15.872]]}, "run_times": ["melt and quench of 2 cells with the learned potential PET-MAD, 64 runs (166 atoms): 3,304 to 5,383 s each on 4 vCPUs (AMD EPYC, Intel Xeon).", "r²SCAN relaxation, 123 runs (166 atoms): 114 to 1,283 s each on 16 vCPUs (AMD EPYC, Intel Xeon).", "HSE06 single point, 4 runs (166 atoms): 434 to 530 s each on 16 vCPUs (AMD EPYC)."]}